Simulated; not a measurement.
{"fragment": "CH3CH(CH3)OH", "formula": "C3H8O", "covered_by": "PhEt*, 3 in the cell, or 1.7 a nm²", "abbreviations": {"PhEt": "ethylbenzene, C8H10"}, "face": "Mo(110)", "about": "Part of a network of reactions for the thermal atomic layer deposition of Mo on itself. The slab was cut from the crystal at rev-vdW-DF2's lattice (a = 3.149 Å), and is 6.7 Å thick, with its lowest 50% of atoms held. In rev-vdW-DF2's tests of this slab with Cl, CO and an adatom, a finer k-mesh than the energies' moved an energy of adsorption by up to 0.03 eV (1.5%), a wider cell (where the site was the same) by 0.02 eV (0.8%), and more held layers by 0.02 eV (0.9%), where the percentages are of those energies' mean size. ", "method": "Plane-wave PAW DFT in our DFT code. rev-vdW-DF2 made the structures and vibrations, from starts that learned potentials proposed, and r²SCAN+rVV10, optB88-vdW and RPBE are single points on those structures. optB88-vdW is close kin to rev-vdW-DF2, so their agreement shows little. RPBE has no dispersion, so it binds large fragments too weakly, to the slab and to each other. A star marks what is adsorbed. Energies are electronic, with no zero-point energy unless they say so. PET-MAD ran with D3 dispersion. The slab is Mo100, with its lowest 50 atoms held, in a cell of 1.75 nm² by 25 Å, with a dipole correction. Its k-mesh is 2×2 shifted for structures and 3×3 for energies, which are extrapolated from a Gaussian smearing of 0.2 eV. Each energy had a search for lower electronic states. rev-vdW-DF2's also tested for a magnet, and the other methods have spin only where it found one. In a bond or a structure the slab's atoms are marked (s) and the layer's (l), and z is from the slab's highest atom under the layer alone. Atoms count as bonded within 1.22 times the sum of their covalent radii plus 0.1 Å, and hollows of different stacking aren't told apart. Wavenumbers are with the slab held still, so by the reduced mass the stretch of a bond to one of its atoms is too low, by up to about half where that atom is much the lighter. The layer is held still too, so the stretch of a heavy atom's bond to one of its light atoms can be several times too low. The layer's copies are spectators, and whatever the equation names is added to them. Every structure has that same count, which stay whole on the slab but are arranged anew, and its energy is taken against the layer alone, as its own search arranged it, which needn't be the lowest way. What is added can squeeze the spectators into the rest of a small cell, which can cost more than on a wide face at this coverage. Only a metal atom that is added, bare or in a complex, may bond to spectators, and not if one of its ligands is their like. Any other bond to one counts as another species, and so as another step. Whether such a layer would form, or last at a process's temperature, isn't tested here.", "the_layer_alone_in_rev-vdW-DF2": {"copies_by_their_bonds": {"C to 1 Mo (×3); C to 2 Mo (×2); C to 3 Mo": 3}}, "known_errors": ["Against 9 binding energies of H, O and small molecules on Ru, Rh and Ir, derived from measurements, the mean absolute error was 0.33 eV (29% of the mean size) in rev-vdW-DF2, 0.49 (43%) in r²SCAN+rVV10, 0.33 (29%) in optB88-vdW and 0.29 (25%) in RPBE. In rev-vdW-DF2, all of them were too strong. RPBE's error is mostly that of NH₃ and two alkanes, which it binds too weakly or not at all. In rev-vdW-DF2, 7 differences between them of over 0.2 eV (0.61 on average) were 25% off, and 100% had the right sign. So rev-vdW-DF2 missed our pass mark (0.2 eV and 25%, with differences under 50% off and 85% right in sign). Trends between faces are barely tested. No measured case had a halogen, a precursor or a large ligand, or was on Mo or a compound.", "That check is of clean faces. Among spectators only two values were checked, water's binding among O on Ru and CO's barrier to burning among O on Rh (with 0.44 of a layer, against the measured 0.5), and the mean absolute error was 0.18 eV (20% of the mean size) in rev-vdW-DF2, 0.33 (37%) in r²SCAN+rVV10, 0.18 (21%) in optB88-vdW and 0.27 (30%) in RPBE. These are too few for a pass.", "A lower arrangement may exist. A fragment that is no step's reactant has seldom had such a start.", "Of 161 random states and tops on covered faces, a search twice as long from another seed found one lower by over 0.1 eV for 29 (18%), by 1.12 eV at most, and only a higher one for 25. It found one for 1 of the 2 that had none.", "In 14 random cases with no spin in the narrower cells, VASP's r²SCAN+rVV10 gave the saddles' heights over their two ends within 0.008 eV of this program's on average (1.0% of their mean size), and 0.04 eV at worst."], "search": "The learned potential PET-MAD relaxed 56 starts, and then 32 changes to the lowest. Another learned potential relaxed the lowest again. DFT relaxed 5 of the proposed structures.", "reaction": "CH3CH(CH3)OH(g) → CH3CH(CH3)OH*", "its_energy_eV": {"covered": {"rev-vdW-DF2": -0.83, "r²SCAN+rVV10": -0.93, "optB88-vdW": -0.95, "RPBE": 0.25, "range": "1.20 eV, 162% of their mean size (0.12 eV without RPBE)", "signs": "differ, but only by RPBE's"}, "clean": {"rev-vdW-DF2": -1.03, "r²SCAN+rVV10": -1.19, "optB88-vdW": -1.08, "RPBE": -0.13}}, "rise_from_the_clean_face_eV": {"rev-vdW-DF2": 0.2, "r²SCAN+rVV10": 0.26, "optB88-vdW": 0.14, "RPBE": 0.38, "range": "0.24 eV, 98% of their mean size (0.12 eV without RPBE)", "signs": "agree"}, "in_rev-vdW-DF2": {"bonded": "O to 1 Mo", "bonded_on_the_clean_face": "O to 2 Mo", "bonds_to_the_slab_Å": {"O11–Mo(s)": [2.38]}, "own_bonds_Å": {"C1–C5": 1.52, "C5–C7": 1.51, "C5–O11": 1.46}, "bader_charge_e": -0.1, "bader_charges_e": {"C1": 0.02, "C5": 0.44, "C7": 0.02, "O11": -1.09}, "work_function_eV": {"the_layer_alone": 3.58, "with_it": 3.37}, "wavenumbers_cm-1": "51 69 93 115 133 159 236 275 367 408 479 516 785 893 905 924 1059 1088 1143 1217 1304 1338 1358 1365 1416 1425 1438 1446 2834 2884 2933 2971 2998 3005 3011 3213", "to_the_nearest_spectators_Å": ["O11–H(l) 2.17", "H6–H(l) 2.27", "H9–H(l) 2.53"], "structure_Å": "C1 0.00 0.00 4.43; H2 0.79 0.71 4.15; H3 0.47 -0.85 4.96; H4 -0.68 0.51 5.13; C5 -0.76 -0.49 3.21; H6 -1.23 0.36 2.67; C7 -1.82 -1.51 3.53; H8 -2.59 -1.07 4.19; H9 -2.32 -1.86 2.61; H10 -1.38 -2.39 4.04; O11 0.18 -1.11 2.29; H12 0.90 -0.46 2.07; Mo(s) 0.04 -1.40 -0.07; H(l) 0.73 -3.20 2.55; H(l) -0.31 2.44 2.82; H(l) -4.85 -1.94 2.67"}, "notes": ["Some of the clean face's values are from a cell of another width."], "run_times": ["a search for a fragment's layers with the learned potential PET-MAD (226 atoms): 3,383 s on 16 vCPUs (AMD EPYC).", "anneals by molecular dynamics, and relaxations with a learned potential, and not DFT (154 atoms): 136 s on one shared H100.", "relaxations with a learned potential, and not DFT, 2 runs (154 to 166 atoms): 2 s each on one shared H100.", "rev-vdW-DF2 relaxation of a slab in our DFT code, 10 runs (154 to 166 atoms): 112 to 994 s each on 16 vCPUs (AMD EPYC).", "a run of our DFT code that needed more memory, 2 runs (154 to 166 atoms): 186 to 439 s each on 16 vCPUs (AMD EPYC).", "rev-vdW-DF2 single point on a slab in our DFT code, with a search for lower electronic states, 2 runs (154 to 166 atoms): 259 to 311 s each on 32 vCPUs (AMD EPYC).", "a search for a fragment's poses with the learned potential PET-MAD (112 atoms): 596 s on 16 vCPUs (AMD EPYC).", "a search for a fragment's poses among spectators with the learned potential PET-MAD (166 atoms): 674 s on 16 vCPUs (AMD EPYC).", "rev-vdW-DF2 single point on a slab in our DFT code, with a search for lower electronic states, 2 runs (154 atoms): 61 to 548 s each on 16 vCPUs (AMD EPYC).", "r²SCAN+rVV10 single point on a slab in our DFT code, with a search for lower electronic states, 2 runs (154 to 166 atoms): 332 to 463 s each on 16 vCPUs (AMD EPYC).", "optB88-vdW single point on a slab in our DFT code, with a search for lower electronic states, 2 runs (154 to 166 atoms): 117 to 166 s each on 16 vCPUs (AMD EPYC).", "RPBE single point on a slab in our DFT code, with a search for lower electronic states, 2 runs (154 to 166 atoms): 88 to 144 s each on 16 vCPUs (AMD EPYC).", "rev-vdW-DF2 force constants of an adsorbate by finite differences in our DFT code, 2 runs (166 atoms): 1,854 to 2,253 s each on 16 vCPUs (AMD EPYC)."]}